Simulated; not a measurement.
{"formula": "Sr4Bi2O", "space_group": "I4/mmm", "property": "electric field gradients and quadrupole couplings", "method": {"name": "r²SCAN+rVV10", "program": "dft", "known_error": "In our tests on 74 crystals, 83 quadrupole couplings of various elements lay typically 10% from the measured ones, and within 25% four times in five, though small ones can be far off."}, "notes": ["The gradients are for atoms at rest. Vzz is the tensor's principal value of largest size. A coupling is the size of eQVzz/h, for the isotope's tabulated quadrupole moment Q (Stone, IAEA, INDC(NDS)-0833, 2021, and for Bi arXiv:2503.19488). A site's number counts its element's sites in the structure's order. The gradients are calculated with harder PAW data than usual, which can change the gradients at elements other than Bi by about a tenth.", "Spin–orbit coupling is left out, which can move the gradients at and beside Bi. In our tests it moved some heavy elements' by next to nothing, and Bi's in Bi₂Se₃ by over half.", "The remaining notes are on the crystal's structure and ground state.", "Without spin–orbit coupling, the gap in r²SCAN+rVV10 of a compound of Pb, Bi or Po can be far wider than the real one, as it is in PbTe and Bi₂Te₃.", "With spin–orbit coupling a gap in r²SCAN+rVV10 is usually too narrow, so it needn't be nearer the real one than the gap without."], "values": {"sites": {"Sr1": {"Vzz_1e21_V_per_m2": -10.7, "asymmetry": 0.2, "isotope": "87Sr", "quadrupole_coupling_size_MHz": 78.9, "highest_NQR_line_MHz": 13.1}, "Sr2": {"Vzz_1e21_V_per_m2": -1.03, "asymmetry": 0.0, "isotope": "87Sr", "quadrupole_coupling_size_MHz": 7.56, "highest_NQR_line_MHz": 1.26}, "Bi": {"Vzz_1e21_V_per_m2": -7.29, "asymmetry": 0.0, "Vzz_axis": "along c (towards a neighbouring Sr)", "isotope": "209Bi", "quadrupole_coupling_size_MHz": 74.4, "highest_NQR_line_MHz": 12.4}, "O": {"Vzz_1e21_V_per_m2": 4.01, "asymmetry": 0.0, "isotope": "17O", "quadrupole_coupling_size_MHz": 2.48, "highest_NQR_line_MHz": 0.744}}}, "structure": {"cell": {"a": 5, "c": 17.447}, "sites": [["Sr", "4c", 0, 0.5, 0], ["Sr", "4e", 0, 0, 0.1669], ["Bi", "4e", 0, 0, 0.361], ["O", "2a", 0, 0, 0]], "relaxed_in": "r²SCAN+rVV10", "starting_structure": "a calculated one from the Open Quantum Materials Database"}, "ground_state": {"method": "r²SCAN+rVV10", "program": "dft", "energy_above_hull_meV_per_atom": 0, "magnetic_order": "none"}, "notes_on_the_results": {"notes": ["By Löwdin's projections, Bi's p orbital along the axis of Vzz holds 1.34 electrons, and the two across it 1.33 each on average. These counts move charge from anions to cations, so they compare only between sites with like neighbours, and to about 0.03 electron. So small an imbalance says little about the gradient."]}, "run_times": {"this_property": ["r²SCAN+rVV10 single point with electric field gradients (7 atoms, 243 k-points, 800 eV cutoff): 30 s on 4 vCPUs (AMD EPYC).", "r²SCAN+rVV10 single point (7 atoms, 243 k-points): 19 s on 4 vCPUs (Intel Xeon).", "Together these used 3.3 vCPU-minutes."]}}